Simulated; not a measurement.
{"property": "hyperfine couplings of a paramagnetic defect, as ESR and ENDOR would see them", "host": "Hf₀.₅Zr₀.₅O₂ in hafnia's polar orthorhombic form, with Hf and Zr in alternate (001) planes", "formula": "HfZrO4", "defect": "Ga on a site of Hf next to Sc on a site of Hf", "symbol": "Ga_Hf–Sc_Hf", "charge": -1, "spin_S": "1/2", "method": "Every coupling is calculated by DFT, and not measured, in the plane-wave PAW program VASP 6.6.1 (a patched build), with the tensors as in Szász, Hornos, Marsman and Gali (Phys. Rev. B 88, 075202). Each is under its method's name: the screened hybrid HSE06; DD-PBE0, an unscreened hybrid with a share of 1/ε∞ = 0.205 of exact exchange (with ε∞ from r²SCAN in our DFT code); the meta-GGA r²SCAN; or the GGA PBEsol. With less exact exchange a trapped carrier tends to spread further. The cell has 144 sites, on r²SCAN's lattice from our DFT code, with the Γ point alone, a cutoff of 405 eV and the PAW files Ga_d_GW, Hf_sv, O, Sc_sv and Zr_sv_GW. The starting structure and the spin came from an earlier search over sites, shapes and spins, in r²SCAN and HSE06 in our DFT code. HSE06 relaxed it at that spin, aiming at forces under 0.05 eV/Å. Each method was then made self-consistent at that one structure and spin, from HSE06's orbitals. The contact term includes VASP's perturbative term for the core's polarisation at O and Sc, which VASP finds with a GGA's potential in every method. It leaves out the frozen core's polarisation at Ga, Hf and Zr. No quadrupole coupling is given for Hf, as the field gradient there depends too much on the PAW file or on spin–orbit coupling. The calculation is scalar-relativistic, with no spin–orbit coupling, and so has no g shift and no orbital term. It has no vibrations either. Nuclear spins, moments and abundances are from EasySpin's table, after Stone (IAEA INDC(NDS)-0658 and 0650).", "lab_check": "For nuclei other than transition-metal guests' own, the method passed its check against 73 measured couplings of 45 centres: HSE06's median error in a coupling's size was 7%, with 65 within 30%. DD-PBE0's was 7%, r²SCAN's 10% and PBEsol's 19%. HSE06's median error in 16 measured quadrupole couplings' sizes was 8%, and 58 of 71 centres had the point group of their source's model. Signs weren't checked, and many of the measured values were read from abstracts or from others' tables. Another 8 measured centres have no finished calculation.", "known_error": "In tests in HSE06 on a few centres, the largest coupling of the atom with the most spin changed by up to 7% in a cell twice as large (5 centres, in SiC, AlN, Si₃N₄ and HfO₂), by up to 3% with a higher cutoff and finer grids (9 centres), and by under 1% when relaxed further (10). In the first two of those tests, weaker couplings changed by up to 11% and 6%. All of those were at the Γ point. For five more centres in smaller cells of InGaZnO₄, In₂O₃ and ZnO, three of them at a mean-value point, the higher cutoff and finer grids changed none by over 4%. In narrower gaps the spin reaches further, and the errors are larger: for Se⁺ in Si, in PBEsol, 512 sites on a mesh changed the nearest Si's coupling by about 20%, and a weaker one by over a factor of two. Each PAW file was tested on a few small radicals or free ions, against all-electron X2C in PySCF in the same functional, with the coupling's operator by our own code. Each isotope below has VASP's error in a for the worst test with s-like spin, and for the worst with pure p or d spin, whose a comes from polarisation alone, where there was such a test. Those errors are percentages of the all-electron HSE06 value, and a positive one lies on the side away from zero. With p or d spin, much of r²SCAN's and PBEsol's difference from HSE06 in a is this error in the core's treatment, so b and the atoms' spins compare the functionals more fairly. The field gradients weren't tested in that way. Quadrupole couplings of B, Zn, Ga, Ge and In may be somewhat off. Searching 61 defects again, with three times the random moves, found a lower state at 7 of their 183 stable charges (4%).", "definitions": "Couplings are for H = S·A·I, with the state's whole spin S, and include the sign of the isotope's magnetic moment. The isotropic part a is the contact term. The axial part b is half of the dipolar principal value of largest size, so an axial tensor has a + 2b along its axis and a − b across it. At g = 2, 28.0 MHz splits a line by 1 mT. Vzz is the electric field gradient's principal value of largest size, and η is |Vxx − Vyy|/|Vzz|. In the methods other than HSE06, b and Vzz are from the principal values whose axes lie nearest to HSE06's. An atom's spin is the net spin, in electrons, of all the space that is nearer to it than to any other atom, so a vacancy's is shared among its neighbours. The parts by angular momentum are those within its PAW sphere, which misses much of a diffuse orbital and can take in some of a neighbour's. Places are in Å from the defect's middle. They and the axes are in the Cartesian frame of the primitive cell below. A small v is a vacancy.", "notes": ["In the search this charge was never the lowest, at any Fermi level in the gap, so it would be seen only out of equilibrium, as after light or irradiation.", "A small a of Zr is rough, and wasn't used in finding the point group. The couplings were calculated with VASP's fine grid doubled. "], "structure_in_HSE06": {"in_words": "One Sc lies on a 7-fold site of Hf, with 7 O at 2.05 to 2.41 Å. One Ga lies on a 7-fold site of Hf, with 6 O at 1.98 to 2.06 Å. Those two atoms are 3.98 Å apart.", "atoms_as_element_x_y_z_spin": ["Sc -1.43 -1.38 -0.06 -0.01", "Ga 1.43 1.38 0.06 -0.01", "O 1.79 0.33 1.70 0.01", "O -0.04 2.32 1.01 0.00", "O 0.43 -0.08 -0.87 0.83", "O -2.22 0.33 -0.88 0.06", "O 2.56 2.69 1.16 0.00", "O 2.23 2.65 -1.34 0.00", "O 2.93 0.28 -0.84 0.09", "O -2.80 -2.38 1.14 0.00", "O -0.85 -0.38 1.74 0.00", "O -0.31 -2.63 -1.41 0.00", "O -0.13 -2.74 1.14 0.00", "O -3.03 -2.42 -1.42 0.00", "O -0.50 2.49 -1.54 0.01"]}, "spin_on_all_atoms_by_element": {"HSE06": {"Ga": -0.01, "Hf": 0.0, "O": 1.03, "Sc": -0.01, "Zr": -0.01}, "DD-PBE0": {"Ga": -0.01, "Hf": 0.0, "O": 1.03, "Sc": -0.01, "Zr": -0.01}, "r²SCAN": {"Ga": -0.01, "Hf": 0.0, "O": 1.03, "Sc": -0.01, "Zr": -0.02}, "PBEsol": {"Ga": -0.01, "Hf": 0.0, "O": 1.03, "Sc": -0.01, "Zr": -0.01}}, "isotopes": {"⁶⁹Ga": {"I": "3/2", "γ/2π_MHz/T": 10.248, "Q_barn": 0.171, "natural_abundance_percent": 60.108, "tests_on_radicals": {"with s-like spin": {"all_electron_a_in_HSE06_MHz": 1783, "VASP's_error_percent": {"HSE06": -1, "r²SCAN": -3, "PBEsol": 0}}, "with pure p spin": {"all_electron_a_in_HSE06_MHz": -310, "VASP's_error_percent": {"HSE06": 22, "r²SCAN": 31, "PBEsol": 5}}, "VASP's_error_in_b_in_HSE06_percent": -2}}, "⁴⁵Sc": {"I": "7/2", "γ/2π_MHz/T": 10.359, "Q_barn": -0.22, "natural_abundance_percent": 100.0, "tests_on_radicals": {"with pure d spin": {"all_electron_a_in_HSE06_MHz": -230, "VASP's_error_percent": {"HSE06": 3, "r²SCAN": -24, "PBEsol": 4}}, "with s-like spin": {"all_electron_a_in_HSE06_MHz": 1569, "VASP's_error_percent": {"HSE06": -4, "r²SCAN": 1, "PBEsol": -4}}, "VASP's_error_in_b_in_HSE06_percent": 13}}, "¹⁷O": {"I": "5/2", "γ/2π_MHz/T": -5.774, "Q_barn": -0.0256, "natural_abundance_percent": 0.038, "tests_on_radicals": {"with s-like spin": {"all_electron_a_in_HSE06_MHz": -275, "VASP's_error_percent": {"HSE06": 3, "r²SCAN": 15, "PBEsol": 6}}, "with pure p spin": {"all_electron_a_in_HSE06_MHz": -58.8, "VASP's_error_percent": {"HSE06": 5, "r²SCAN": 69, "PBEsol": 19}}, "VASP's_error_in_b_in_HSE06_percent": 2}}, "⁹¹Zr": {"I": "5/2", "γ/2π_MHz/T": -3.975, "Q_barn": -0.176, "natural_abundance_percent": 11.22, "tests_on_radicals": {"with pure d spin": {"all_electron_a_in_HSE06_MHz": 241, "VASP's_error_percent": {"HSE06": 16, "r²SCAN": 58}}, "with s-like spin": {"all_electron_a_in_HSE06_MHz": -255, "VASP's_error_percent": {"HSE06": -12, "r²SCAN": -9, "PBEsol": -10}}, "VASP's_error_in_b_in_HSE06_percent": 0}}, "¹⁷⁷Hf": {"I": "7/2", "γ/2π_MHz/T": 1.728, "Q_barn": 3.37, "natural_abundance_percent": 18.6, "tests_on_radicals": {"with pure d spin": "none", "with s-like spin": {"all_electron_a_in_HSE06_MHz": 511, "VASP's_error_percent": {"HSE06": 10, "r²SCAN": 10, "PBEsol": 12}}, "VASP's_error_in_b_in_HSE06_percent": -7}}}, "about_the_shells": "No symmetry was imposed on the runs. The approximate point group has those of the crystal's operations that keep the nearby atoms within 0.07 Å (0.2 Å in a flexible network, if its bonds match), and the main spins and their couplings within 15%, in HSE06 or on a mesh if one was run. Spins and tensors are averaged over it, since the supercell and its k-point often have less symmetry than the defect. Where they split like nuclei by more than that, the group found is too low. A shell is the nuclei of one element that lie about as far from the defect's middle and whose principal values match within about 5% of the largest, by symmetry or by chance. Its values are their mean, and its place, neighbours and axis are those of one of them. Only the defect's own atoms, those with the most spin and the most strongly coupled are given, and none that lies nearly as close to the defect's image in the next cell. The values are for one frozen structure, whose spin can be gathered on fewer atoms than ESR finds. A real centre that hops or tunnels between like distortions shows their average, and one on another of the host's sites may differ.", "approximate_point_group": "C1", "shells": [{"nucleus": "⁶⁹Ga", "count": 1, "role": "the defect's own", "place_Å": "1.43 1.38 0.06", "from_the_nearest_atom_with_the_most_spin_Å": 2.0, "neighbours": "6 O at 1.98 to 2.06 Å", "spin_on_each_atom": {"HSE06": -0.009, "DD-PBE0": -0.009, "r²SCAN": -0.01, "PBEsol": -0.007}, "spin_in_its_sphere_in_HSE06": {"s": -0.005, "p": -0.007, "d": 0.001}, "isotropic_a_MHz": {"HSE06": -92.5, "DD-PBE0": -91.8, "r²SCAN": -93.9, "PBEsol": -86.7}, "axial_b_MHz": {"HSE06": 0.95, "DD-PBE0": 0.92, "r²SCAN": 0.91, "PBEsol": 0.72}, "principal_values_in_HSE06_MHz": [-94.1, -92.8, -90.6], "axis_of_b_in_HSE06": "0.30 0.83 -0.47", "quadrupole_coupling_eQVzz/h_MHz": {"HSE06": 11.6, "DD-PBE0": 11.5, "r²SCAN": 11.3, "PBEsol": 11.4}, "η_in_HSE06": 0.67}, {"nucleus": "⁴⁵Sc", "count": 1, "role": "the defect's own", "place_Å": "-1.43 -1.38 -0.06", "from_the_nearest_atom_with_the_most_spin_Å": 2.41, "neighbours": "7 O at 2.05 to 2.41 Å", "spin_on_each_atom": {"HSE06": -0.007, "DD-PBE0": -0.007, "r²SCAN": -0.008, "PBEsol": -0.007}, "spin_in_its_sphere_in_HSE06": {"s": -0.001, "p": -0.001, "d": -0.006}, "isotropic_a_MHz": {"HSE06": -8.15, "DD-PBE0": -7.97, "r²SCAN": -9.7, "PBEsol": -7.35}, "core's_part_of_a_in_HSE06_MHz": 0.87, "axial_b_MHz": {"HSE06": 0.71, "DD-PBE0": 0.75, "r²SCAN": 0.72, "PBEsol": 0.84}, "principal_values_in_HSE06_MHz": [-8.99, -8.73, -6.73], "axis_of_b_in_HSE06": "0.83 0.31 -0.46", "quadrupole_coupling_eQVzz/h_MHz": {"HSE06": 15.5, "DD-PBE0": 15.4, "r²SCAN": 15.4, "PBEsol": 14.4}, "η_in_HSE06": 0.92}, {"nucleus": "¹⁷O", "count": 1, "role": "the one with the most spin in HSE06", "place_Å": "0.43 -0.08 -0.87", "neighbours": "1 Ga at 2.00 Å, 1 Zr at 2.34 Å and 1 Sc at 2.41 Å", "spin_on_each_atom": {"HSE06": 0.834, "DD-PBE0": 0.808, "r²SCAN": 0.749, "PBEsol": 0.61}, "spin_in_its_sphere_in_HSE06": {"s": 0.012, "p": 0.674}, "isotropic_a_MHz": {"HSE06": -49.2, "DD-PBE0": -44.6, "r²SCAN": -92.4, "PBEsol": -25.7}, "core's_part_of_a_in_HSE06_MHz": 107, "axial_b_MHz": {"HSE06": -124, "DD-PBE0": -121, "r²SCAN": -113, "PBEsol": -90.3}, "principal_values_in_HSE06_MHz": [-298, 76.2, 74.4], "axis_of_b_in_HSE06": "0.87 -0.43 0.25", "quadrupole_coupling_eQVzz/h_MHz": {"HSE06": -13.4, "DD-PBE0": -12.9, "r²SCAN": -11.7, "PBEsol": -8.62}, "η_in_HSE06": 0.41}, {"nucleus": "¹⁷O", "count": 1, "place_Å": "2.93 0.28 -0.84", "from_the_nearest_atom_with_the_most_spin_Å": 2.52, "neighbours": "1 Hf at 2.03 Å, 1 Ga at 2.06 Å and 1 Zr at 2.15 Å", "spin_on_each_atom": {"HSE06": 0.087, "DD-PBE0": 0.099, "r²SCAN": 0.122, "PBEsol": 0.157}, "spin_in_its_sphere_in_HSE06": {"s": 0.003, "p": 0.078}, "isotropic_a_MHz": {"HSE06": -17.6, "DD-PBE0": -17.2, "r²SCAN": -23.6, "PBEsol": -13.7}, "core's_part_of_a_in_HSE06_MHz": 12.8, "axial_b_MHz": {"HSE06": -15.3, "DD-PBE0": -17.1, "r²SCAN": -20.4, "PBEsol": -24.6}, "principal_values_in_HSE06_MHz": [-48.2, -2.38, -2.05], "axis_of_b_in_HSE06": "0.95 0.30 0.05", "quadrupole_coupling_eQVzz/h_MHz": {"HSE06": -2.05, "DD-PBE0": -2.06, "r²SCAN": -2.04, "PBEsol": -2.13}, "η_in_HSE06": 0.45}, {"nucleus": "¹⁷O", "count": 1, "place_Å": "-2.22 0.33 -0.88", "from_the_nearest_atom_with_the_most_spin_Å": 2.69, "neighbours": "1 Sc at 2.05 Å, 1 Zr at 2.11 Å and 1 Hf at 2.17 Å", "spin_on_each_atom": {"HSE06": 0.06, "DD-PBE0": 0.067, "r²SCAN": 0.083, "PBEsol": 0.11}, "spin_in_its_sphere_in_HSE06": {"s": 0.002, "p": 0.055}, "isotropic_a_MHz": {"HSE06": -12.8, "DD-PBE0": -12.3, "r²SCAN": -17.0, "PBEsol": -9.38}, "core's_part_of_a_in_HSE06_MHz": 8.89, "axial_b_MHz": {"HSE06": -10.6, "DD-PBE0": -11.6, "r²SCAN": -13.9, "PBEsol": -17.0}, "principal_values_in_HSE06_MHz": [-34.0, -2.32, -2.09], "axis_of_b_in_HSE06": "1.00 0.06 0.05", "quadrupole_coupling_eQVzz/h_MHz": {"HSE06": 1.6, "DD-PBE0": 1.58, "r²SCAN": 1.56, "PBEsol": 1.59}, "η_in_HSE06": 0.61}, {"nucleus": "⁹¹Zr", "count": 1, "place_Å": "0.93 -1.38 -2.74", "from_the_nearest_atom_with_the_most_spin_Å": 2.34, "neighbours": "7 O at 2.02 to 2.34 Å", "spin_on_each_atom": {"HSE06": -0.007, "DD-PBE0": -0.007, "r²SCAN": -0.008, "PBEsol": -0.006}, "spin_in_its_sphere_in_HSE06": {"s": -0.001, "d": -0.006}, "isotropic_a_MHz": {"HSE06": 6.57, "DD-PBE0": 5.57, "r²SCAN": 5.28, "PBEsol": 4.03}, "axial_b_MHz": {"HSE06": -0.34, "DD-PBE0": -0.39, "r²SCAN": -0.41, "PBEsol": -0.55}, "principal_values_in_HSE06_MHz": [7.18, 6.65, 5.88], "axis_of_b_in_HSE06": "-0.03 0.60 0.80", "quadrupole_coupling_eQVzz/h_MHz": {"HSE06": -45.4, "DD-PBE0": -44.8, "r²SCAN": -43.0, "PBEsol": -40.3}, "η_in_HSE06": 0.44}, {"nucleus": "¹⁷⁷Hf", "count": 1, "place_Å": "-4.00 1.32 -0.13", "from_the_nearest_atom_with_the_most_spin_Å": 4.7, "neighbours": "7 O at 2.03 to 2.31 Å", "spin_on_each_atom": {"HSE06": 0.001, "DD-PBE0": 0.001, "r²SCAN": 0.001, "PBEsol": 0.001}, "isotropic_a_MHz": {"HSE06": 3.75, "DD-PBE0": 3.97, "r²SCAN": 4.19, "PBEsol": 3.68}, "axial_b_MHz": {"HSE06": 0.83, "DD-PBE0": 0.91, "r²SCAN": 1.05, "PBEsol": 1.3}, "principal_values_in_HSE06_MHz": [5.41, 2.92, 2.9], "axis_of_b_in_HSE06": "0.79 -0.41 -0.46"}, {"nucleus": "¹⁷⁷Hf", "count": 1, "place_Å": "3.88 -1.37 -0.14", "from_the_nearest_atom_with_the_most_spin_Å": 3.75, "neighbours": "7 O at 2.03 to 2.26 Å", "spin_on_each_atom": {"HSE06": -0.001, "DD-PBE0": -0.001, "r²SCAN": -0.001, "PBEsol": -0.001}, "spin_in_its_sphere_in_HSE06": {"d": -0.001}, "isotropic_a_MHz": {"HSE06": -3.35, "DD-PBE0": -3.63, "r²SCAN": -4.93, "PBEsol": -5.76}, "axial_b_MHz": {"HSE06": 0.1, "DD-PBE0": 0.11, "r²SCAN": 0.1, "PBEsol": 0.09}, "principal_values_in_HSE06_MHz": [-3.48, -3.42, -3.15], "axis_of_b_in_HSE06": "0.57 0.82 -0.08"}], "agreement_between_methods": {"about": "Each is against HSE06. The overlap is 1 − Σ|s − s′|/Σ(|s| + |s′|) over all atoms, and is 1 where their spins are the same. The counts and the mean are over the shells above that have a principal value of 5 MHz or more in HSE06, and the mean is of the changes' sizes, in the principal value whose axis lies nearest to that of HSE06's largest. DD-PBE0 has nearly HSE06's share of exact exchange in this host, so their agreement is little test.", "DD-PBE0": {"overlap_of_the_atoms'_spins": 0.98, "shells_with_the_same_sign_of_a": "7 of 7", "same_strongest_shell": true, "mean_change_in_the_largest_principal_value_percent": 5}, "r²SCAN": {"overlap_of_the_atoms'_spins": 0.92, "shells_with_the_same_sign_of_a": "7 of 7", "same_strongest_shell": true, "mean_change_in_the_largest_principal_value_percent": 18}, "PBEsol": {"overlap_of_the_atoms'_spins": 0.79, "shells_with_the_same_sign_of_a": "7 of 7", "same_strongest_shell": true, "mean_change_in_the_largest_principal_value_percent": 22}}, "host_crystal": {"space_group": "Pc", "primitive_cell_Å": ["0.0000 5.0511 0.0000", "-0.0077 0.0000 5.0781", "5.2654 0.0000 -0.0080"], "supercell_matrix": [[-2, 1, -1], [1, -2, -1], [-1, -2, 1]], "nearest_image_Å": 12.5}, "run_times": ["a rough start in PBEsol or PBEsol+U, an HSE06 relaxation, and the couplings in HSE06 and then in the three other methods, in VASP (144 atoms): 11,744 s on 16 vCPUs (AMD EPYC)."]}